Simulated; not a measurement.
{"formula": "LaIrAuGe2", "space_group": "P4/nmm", "property": "relaxed structure and formation energy", "method": {"name": "r²SCAN", "program": "dft", "known_error": "On alloys and other crystals with few anions or none in our tests, it missed measured formation enthalpies by 0.05 eV per atom and volumes by 1.5% on average. Its competing phases and elements may have used any of our builds. Put on one zero, their energies agreed within 0.13 meV per atom in nine of ten, but about one magnetic run in fifty ended in another state."}, "notes": ["A learned potential took the relaxation's first steps, and DFT finished it. No distortion of lower symmetry was looked for, except any that an order of spins or orbitals brings, so the crystal may be unstable against one.", "The values with spin–orbit coupling rest on a further run, with no atom moved. All the others leave it out.", "The hull is built from a list of measured and predicted phases of these elements, in the same method. Most of those were relaxed by a learned potential and then loosely by DFT, which in a few left the potential's cell as it was.", "In our tests the cohesive energies of 22 transition metals missed by 0.4 eV per atom on average, and a compound carries its elements' errors in proportion.", "The states at the Fermi level are averaged over about 0.1 eV.", "A label such as Ge1 counts that element's sites, in the structure's order.", "The formation energy is relative to double hcp La, fcc Ir, fcc Au and diamond Ge.", "Our list of phases has no other structure of this formula, so none was compared."], "structure": {"origin_choice": 2, "cell": {"a": 4.433, "c": 10.118}, "sites": [["La", "2c", 0.25, 0.25, 0.258], ["Ir", "2c", 0.25, 0.25, 0.6149], ["Au", "2a", 0.75, 0.25, 0], ["Ge", "2b", 0.75, 0.25, 0.5], ["Ge", "2c", 0.25, 0.25, 0.8525]], "relaxed_in": "r²SCAN", "before_relaxation": {"source": "a calculated one from the Open Quantum Materials Database", "space_group": "P4/nmm", "origin_choice": 2, "cell": {"a": 4.447, "c": 10.215}, "sites": [["La", "2c", 0.25, 0.25, 0.2592], ["Ir", "2c", 0.25, 0.25, 0.6153], ["Au", "2a", 0.75, 0.25, 0], ["Ge", "2b", 0.75, 0.25, 0.5], ["Ge", "2c", 0.25, 0.25, 0.8518]]}}, "values": {"formation_energy_eV_per_atom": -0.799, "energy_above_hull_meV_per_atom": 0, "cohesive_energy_eV_per_atom": 5.25, "band_gap_eV": 0.0, "states_at_fermi_level_per_eV_per_atom": 0.49, "unenhanced_sommerfeld_coefficient_mJ_per_K2_per_mol_of_atoms": 1.14, "density_g_per_cm3": 11.24, "volume_Å3_per_atom": 19.89, "magnetic_order": "none", "formation_energy_with_spin_orbit_eV_per_atom": -0.8, "band_gap_with_spin_orbit_eV": 0.0, "states_at_fermi_level_with_spin_orbit_per_eV_per_atom": 0.48, "dimensions_of_bonding": 3, "is_polar": false, "nearest_neighbours_Å": {"Ir–Ge": 2.4, "Au–Ge": 2.67, "La–Ge": 3.3}, "neighbours": {"La": "8 Ge (4 at 3.30 and 4 at 3.33 Å), 4 Ir at 3.39 Å and 4 Au at 3.42 Å", "Ir": "5 Ge (1 at 2.40 and 4 at 2.50 Å) and 4 La at 3.39 Å", "Au": "4 Ge at 2.67 Å, 4 Au at 3.13 Å and 4 La at 3.42 Å", "Ge1": "4 Ir at 2.50 Å, 4 Ge at 3.13 Å and 4 La at 3.30 Å", "Ge2": "1 Ir at 2.40 Å, 4 Au at 2.67 Å and 4 La at 3.33 Å"}, "shortest_distances_of_other_pairs_Å": {"Ir–Ir": 3.9}, "lowest_mixture_of_other_formulas": [{"formula": "La2Ir3Ge5", "space_group": "Ibam", "share_of_atoms": 0.552, "formation_energy_eV_per_atom": -0.833, "structure_is_from": "the Materials Project"}, {"formula": "La2IrAu3Ge4", "space_group": "P4mm", "share_of_atoms": 0.294, "formation_energy_eV_per_atom": -0.735, "structure_is_by_analogy": true}, {"formula": "La14Au51", "space_group": "P-6", "share_of_atoms": 0.142, "formation_energy_eV_per_atom": -0.712, "structure_is_from": "the Materials Project"}, {"formula": "Ir4Ge5", "space_group": "P-4c2", "share_of_atoms": 0.011, "formation_energy_eV_per_atom": -0.355, "structure_is_from": "the Materials Project"}], "energy_above_that_mixture_meV_per_atom": -17}, "notes_on_the_results": {"notes": ["The relaxed crystal is itself among the listed phases, one from OQMD.", "No lower state came from starting with parallel or opposed spins."]}, "run_times": {"relaxation_and_ground_state": ["The learned potential PET-MAD, first guess at the structure, which DFT may not use (10 atoms): 12 s on 4 vCPUs (Intel Xeon).", "r²SCAN single point, 8 runs (10 atoms): from 9 s (196 k-points, light settings) to 25 s (192 k-points, spin-polarised, light settings) on 4 vCPUs (AMD EPYC), summing to 2.3 min.", "r²SCAN single point, 4 runs (20 atoms, spin-polarised, light settings): from 16 s (98 k-points) to 24 s (96 k-points) on 16 vCPUs (AMD EPYC), summing to 79 s.", "r²SCAN relaxation, 2 runs (10 atoms): 10 s (196 k-points, 5 steps) and 15 s (432 k-points, 4 steps) on 16 vCPUs (AMD EPYC).", "r²SCAN single point with band energies (10 atoms, 256 k-points, bands at 115 k-points): 12 s on 16 vCPUs (AMD EPYC).", "r²SCAN single point with density of states (10 atoms, 147 k-points, 1,176-point k-mesh for the density of states): 10 s on 16 vCPUs (AMD EPYC).", "r²SCAN+SOC single point with density of states (10 atoms, 147 k-points, 1,176-point k-mesh for the density of states): 29 s on 16 vCPUs (AMD EPYC).", "Together these used 51 vCPU-minutes."]}}